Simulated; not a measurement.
{"formula": "BiInTeS2", "space_group": "P2_1/m", "property": "point defect", "of": {"defect": "N on S's site", "site": ["S", "2e", 0.9453, 0.25, 0.1215]}, "method": {"name": "HSE06 supercell at one k-point, with the atoms held where r²SCAN+rVV10 left them after a search in PBEsol, and corrected for its size", "program": "VASP 6.6.1, with our DFT code for the band gap and the permittivities, and pydefect 0.10.1 for the correction", "known_error": "Only two deep acceptors' levels were checked, which were 0.06 and 0.13 eV deeper than measured; it binds localised holes less deeply than our study in r²SCAN, by up to 2 eV in the widest gaps."}, "notes": ["Only the nearest neighbours are listed, so longer bonds may be left out.", "The remaining notes are on the crystal's structure and ground state.", "With spin–orbit coupling a gap in r²SCAN+rVV10 is usually too narrow, so it needn't be nearer the real one than the gap without."], "caution": "Some of these results are doubtful; see the notes after them.", "values": {"host_band_gap_eV": 1.61, "stable_charges": [1, 0, -1], "transition_levels": [{"charges": "+1/0", "above_valence_band_eV": 0.16, "below_conduction_band_eV": 1.45}, {"charges": "0/-1", "above_valence_band_eV": 0.31, "below_conduction_band_eV": 1.3}]}, "structure": {"cell": {"a": 6.748, "b": 5.321, "c": 7.947, "beta": 96.66}, "sites": [["Bi", "2e", 0.2416, 0.25, 0.4084], ["In", "2e", 0.1172, 0.25, 0.8619], ["Te", "2e", 0.4946, 0.25, 0.7628], ["S", "2e", 0.9015, 0.25, 0.5711], ["S", "2e", 0.9453, 0.25, 0.1215]], "relaxed_in": "r²SCAN+rVV10", "starting_structure": "a calculated one from the Alexandria database"}, "ground_state": {"method": "r²SCAN+rVV10", "program": "our DFT code", "energy_above_hull_meV_per_atom": 110, "magnetic_order": "none"}, "notes_on_the_results": {"notes": ["Charges from +1 to −1 were calculated, in a supercell of 50 atoms whose images lie 11.0 Å apart. There, at one mean-value k-point, away from Γ, VASP relaxed ten defect structures with PBEsol, and then, with r²SCAN+rVV10, the best at each charge that the defect held. A relaxation stops, often at its first step in the second functional, once it is predicted to gain under 4 meV more in the first or 8 meV in the second, and that gain is counted. One that runs out of steps may have up to 50 meV left. The size correction (after Kumagai and Oba) uses a static permittivity of 20 to 109 by axis. Of two sites it is on the one that is lowest at a charge of −1, by 0.13 eV in PBEsol. Its other charges were started only there, and on another site its levels may differ.", "VASP then ran HSE06 on four of the defect's structures and on the perfect cell, with the atoms held. Those are the states that were stable in r²SCAN or might become so, and the hybrid hasn't tested any other charge. The valence-band top is the perfect cell's highest level, moved by r²SCAN's step from its k-point to the true top, and the gap of 1.6 eV is HSE06's by our DFT code. These values leave out spin–orbit coupling, which narrows the ground state's gap by 0.12 eV.", "As the Fermi level rises through the gap, the defect's charge goes from +1 to 0, then −1. (+1/0) lies 0.16 eV above the valence-band top and 1.45 eV below the conduction-band bottom. (0/−1) lies 0.31 eV above the valence-band top and 1.30 eV below the conduction-band bottom.", "Counting from the valence-band top, the study from r²SCAN+rVV10's energies, in the same gap, has (+1/0) at 0.12 eV; (0/−1) at 0.14 eV. That study's energy at a charge of 0 isn't plain r²SCAN's, whose self-interaction tends to spread a carrier. The trapped hole's energy is taken from its orbital, as calculated in the same structure without that carrier.", "At a charge of −1, it has 3 In at 2.17 Å and 1 Bi at 2.35 Å, where S had 3 In at 2.48 to 2.70 Å and 1 Bi at 2.85 Å, and lies 0.5 Å off the site, and 2 In atoms have moved 0.7 Å towards the defect's site. At a charge of 0, with one unpaired electron and 53% of the atoms' spin on one Te, it has 3 In at 2.20 Å and 1 Bi at 2.24 Å, where S had 3 In at 2.48 to 2.70 Å and 1 Bi at 2.85 Å, and lies 0.7 Å off the site, and 2 In atoms have moved 0.7 to 0.8 Å towards the defect's site. At a charge of +1, it has 1 Te at 2.11 Å and 3 In at 2.23 to 2.31 Å, where S had 3 In at 2.48 to 2.70 Å and 1 Bi at 2.85 Å (of which 1 Bi is now 4.15 Å away), and lies 1.1 Å off the site.", "The charge 0 is stable by only 0.07 eV, which is within this method's error, so it may not be stable at all.", "The remaining notes are on the crystal's structure and ground state.", "Spin–orbit coupling narrows the gap in r²SCAN+rVV10 little, if at all. In our tests on such compounds of Pb, Bi or Po, that gap was typically 20 to 30% narrower than HSE06's, which may itself be too wide."]}, "run_times": {"this_property": ["Our DFT code, r²SCAN single point, 2 runs (10 atoms): 6 s (36 k-points) and 17 s (150 k-points) on 4 vCPUs (AMD EPYC).", "Our DFT code, r²SCAN single point with band energies (10 atoms, 36 k-points, bands at 97 k-points): 9 s on 16 vCPUs (AMD EPYC).", "Our DFT code, r²SCAN single point with band energies, 4 runs (10 atoms): from 9 s (36 k-points, bands at 10 k-points) to 22 s (36 k-points, bands at 67 k-points) on 4 vCPUs, summing to 55 s.", "Our DFT code, HSE06 single point with band energies (10 atoms, 75 k-points, bands at 9 k-points): 6.4 min on 16 vCPUs (AMD EPYC).", "Our DFT code, r²SCAN DFPT Γ-point phonons, permittivity and Born charges with their ground state (10 atoms, 60 k-points, 280-point k-mesh for the density and further k-points of its own for the field's response): 98 s on 16 vCPUs (AMD EPYC).", "Our DFT code, r²SCAN DFPT Γ-point phonons with their ground state (10 atoms, 210 k-points): 56 s on 16 vCPUs (AMD EPYC).", "pydefect, finite-size charge corrections, 14 runs: 3 to 4 s each on 4 vCPUs (AMD EPYC), summing to 44 s.", "Its runs, timed or not, include those on the perfect crystal, and the semilocal search for the defect's structures."]}}